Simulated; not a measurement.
{"formula": "La3CuSiSe7", "space_group": "P6_3", "property": "band gap", "method": {"name": "HSE06, without phonons or spin–orbit coupling, but for the values that name the coupling", "program": "dft", "known_error": "In our tests on 80 compounds of Cu or Ag, HSE06 missed the measured gap by 0.35 eV on average, and was usually too narrow."}, "notes": ["HSE06's band edges were sought on its k-mesh, at points where the ground state's bands lie at or near their edges, and where its own levels pointed to a narrower gap. So a place that symmetry doesn't fix is usually taken from those bands, and is only rough.", "Coordinates of k are in the reciprocal axes of the conventional cell."], "values": {"band_gap_eV": 2.27, "gap_type": "indirect", "valence_top_at": "near k = (0, 0, 0.14)", "conduction_bottom_at": "K", "least_direct_gap_eV": 2.5, "least_direct_gap_at": "near k = (0.33, 0.25, 0)", "band_gap_with_spin_orbit_eV": 2.19}, "structure": {"cell": {"a": 10.713, "c": 6.099}, "sites": [["La", "6c", 0.1281, 0.3565, 0], ["Cu", "2a", 0, 0, 0.4748], ["Si", "2b", "1/3", "2/3", 0.5874], ["Se", "2b", "1/3", "2/3", 0.2191], ["Se", "6c", 0.0899, 0.2516, 0.4855], ["Se", "6c", 0.1079, 0.5837, 0.7292]], "relaxed_in": "r²SCAN+rVV10", "starting_structure": "a calculated one from the Materials Project"}, "ground_state": {"method": "r²SCAN+rVV10", "program": "dft", "energy_above_hull_meV_per_atom": 0, "band_gap_eV": 1.76, "magnetic_order": "none"}, "notes_on_the_results": {"notes": ["The gap with spin–orbit coupling is HSE06's, less the 0.08 eV that the coupling takes from the gap in r²SCAN on this structure."]}, "run_times": {"this_property": ["HSE06 single point with band energies (24 atoms, 36 k-points, bands at 3 k-points): 1.9 min on 32 vCPUs (AMD EPYC).", "r²SCAN single point (24 atoms, 36 k-points): 43 s on 4 vCPUs (AMD EPYC).", "r²SCAN single point (24 atoms, 96 k-points): 17 s on 16 vCPUs (AMD EPYC).", "r²SCAN single point with band energies, 2 runs (24 atoms, 36 k-points): 35 s (bands at 37 k-points) and 36 s (bands at 27 k-points) on 16 vCPUs (AMD EPYC).", "r²SCAN+SOC single point with band energies (24 atoms, 36 k-points, with a search for the band edges over many further k-points): 3.5 min on 16 vCPUs (AMD EPYC).", "Together these used 2.3 vCPU-hours.", "Of these, the runs added for a study of the band edges with spin–orbit coupling (methods run: r²SCAN, r²SCAN+SOC) used 82 vCPU-minutes.", "A calculation may also rest on runs that weren't added for it."]}}